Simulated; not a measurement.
{"step": "cyclo[C(CH2CH3)(SiCl3)CHCHCHCH]* → cyclo[C(CH2CH3)(SiCl2)CHCHCHCH]* + Cl*", "face": "CsCl-type RuSi(110)", "about": "Part of a network of reactions for the thermal atomic layer deposition of RuSi on itself. The slab was cut from the crystal at rev-vdW-DF2's lattice (a = 2.931 Å), and is 6.3 Å thick, with its lowest 50% of atoms held and Ru and Si outermost. In rev-vdW-DF2 it had the lowest surface energy of 8 endings of 5 low-index faces that aren't polar, each in its smallest cell, at chemical potentials midway between those of the film's equilibria with its two neighbouring solids. In rev-vdW-DF2's tests of this slab with Cl, CO and an adatom, a finer k-mesh than the energies' moved an energy of adsorption by up to 0.03 eV (1.5%), a wider cell (where the site was the same) by 0.02 eV (1.1%), and more held layers by 0.04 eV (2.2%), where the percentages are of those energies' mean size. The film is taken to be this form of the crystal, though it may grow in another, or be amorphous.", "method": "Plane-wave PAW DFT in our DFT code. rev-vdW-DF2 made the structures and vibrations, from starts that learned potentials proposed, and r²SCAN+rVV10, optB88-vdW and RPBE are single points on those structures. optB88-vdW is close kin to rev-vdW-DF2, so their agreement shows little, and RPBE has no dispersion, so it binds large fragments too weakly. A star marks what is adsorbed. Each fragment is alone in its cell on a clean face, where a film that grows is crowded and rough. Energies are electronic, with no zero-point energy unless they say so. The slab is Ru56Si56, with its lowest 56 atoms held, in a cell of 1.70 nm² by 25 Å, with a dipole correction. Its k-mesh is 2×2 shifted for structures and 3×3 for energies, which are extrapolated from a Gaussian smearing of 0.2 eV. Each energy had a search for lower electronic states. rev-vdW-DF2's also tested for a magnet, and the other methods have spin only where it found one. Wavenumbers are with the slab held still, so by the reduced mass the stretch of a bond to one of its atoms is too low, by up to about half where that atom is much the lighter. Reactants and products are each at their lowest found, and apart, from runs that aren't among those timed here. For a metal complex that any cycle doses, a whole silane, H2, O2, O3 and N2O, that is only among the forms in which it lands from the gas. Free molecules and solids were relaxed in rev-vdW-DF2 too, in cells and meshes of their own, and each method has one cutoff for them and the slab. Atoms count as bonded within 1.22 times the sum of their covalent radii plus 0.1 Å, and hollows of different stacking aren't told apart.", "search": "The learned potential PET-MAD began 18 scans and 40 guesses with the bonds half made, and refined the lowest, which it also tried at 24 other places. Another learned potential climbed from 32 copies of the lowest tops. DFT tried 3 of the lowest paths, and a lower one may exist. Moves between sites and conformers are taken to be faster than the step. One calculator jumped between all these structures, which is the likely cause of any warning on its trajectory's energy.", "known_errors": ["Against 15 barriers of small molecules on Ru, Rh, Ir and NiAl, derived from measurements (three are those of functionals that match molecular beams, one of them RPBE), the mean absolute error was 0.41 eV (46% of the mean size) in rev-vdW-DF2, 0.50 (55%) in r²SCAN+rVV10, 0.35 (39%) in optB88-vdW and 0.16 (18%) in RPBE. On average rev-vdW-DF2 put the 7 from the gas 0.56 eV (77%) too low, the 5 splittings on the surface 0.29 eV (31%) too low and the 3 recombinations 0.28 eV (22%) too high. In rev-vdW-DF2, 29 differences between them of over 0.2 eV (0.87 on average) were 58% off, and 86% had the right sign. So rev-vdW-DF2 missed our pass mark (0.2 eV and 25%, with differences under 50% off and 85% right in sign). RPBE met it. Trends between faces are barely tested. No measured case had a halogen, a precursor or a large ligand, or was on Mo or a silicide.", "A random 162 steps were searched again on PET-MAD alone, about three times as hard and from another seed. In rev-vdW-DF2 its top was over 0.1 eV lower (about 14% of a typical barrier) in 24, and that much higher in 11. Only 10 of the lower ones were converged saddles that lead to the products, and those were at most 0.5 eV lower.", "As a test of the program alone, VASP made r²SCAN+rVV10 single points on the same structures for 1099 steps of smaller fragments without spin. Its barriers differed from our DFT code's by a mean 0.004 eV (0.6% of their mean size), and by at most 0.03."], "outcome": "The top is a saddle that was converged on DFT's forces, with a negative curvature along its mode. DFT relaxations from its two sides gave the structures before and after it. Those could stop at 0.05 eV/Å, so either may be a shelf and no true minimum.", "top_above_the_reactants_eV": {"rev-vdW-DF2": 0.55, "r²SCAN+rVV10": 0.62, "optB88-vdW": 0.66, "RPBE": 1.11, "range": "0.56 eV, 76% of their mean size (0.11 eV without RPBE)"}, "top_above_the_free_molecule_eV": {"rev-vdW-DF2": -0.45, "r²SCAN+rVV10": -0.46, "optB88-vdW": -0.26, "RPBE": 1.96, "range": "2.42 eV, 309% of their mean size (0.20 eV without RPBE)", "signs": "differ, but only by RPBE's"}, "reaction_energy_eV": {"rev-vdW-DF2": -1.12, "r²SCAN+rVV10": -1.12, "optB88-vdW": -0.99, "RPBE": -0.59, "range": "0.53 eV, 55% of their mean size (0.13 eV without RPBE)", "signs": "agree"}, "rates": {"about": "By transition-state theory, at kT/h over the highest in free energy of the top and the two sides, with no tunnelling, diffusion or count of equivalent paths. Where two fragments meet, a constant is per site, and is to be multiplied by both coverages. The adsorbate's atoms vibrate harmonically on a rigid slab, with imaginary modes and those under 50 cm⁻¹ raised to that, which understates the entropy of what is loosely bound.", "°C": [200, 300, 400], "forward": {"rev-vdW-DF2_zero_point_change_to_the_top_eV": 0.01, "rev-vdW-DF2_prefactor_over_the_top_at_300_°C_per_s": "4.2e+11", "log10_rate_constant_per_s": {"rev-vdW-DF2": [5.7, 6.7, 7.4], "r²SCAN+rVV10": [4.9, 6.1, 6.9], "optB88-vdW": [4.4, 5.7, 6.6], "RPBE": [-0.3, 1.8, 3.2], "range": [6.0, 4.9, 4.2], "range_without_RPBE": [1.3, 1.0, 0.8]}}, "backward": {"rev-vdW-DF2_zero_point_change_to_the_top_eV": 0.01, "rev-vdW-DF2_prefactor_over_the_top_at_300_°C_per_s": "4.5e+11", "log10_rate_constant_per_s": {"rev-vdW-DF2": [-6.2, -3.1, -0.9], "r²SCAN+rVV10": [-7.1, -3.8, -1.5], "optB88-vdW": [-6.1, -3.0, -0.8], "RPBE": [-6.5, -3.4, -1.2], "range": [1.0, 0.8, 0.7], "range_without_RPBE": [1.0, 0.8, 0.7]}}, "from_the_gas": {"about": "Of an ideal gas that is trapped at every collision, and then either leaves or takes this step, on 15 sites a nm².", "collisions_per_site_and_s_at_10_Pa": [5400.0, 4900.0, 4500.0], "log10_chance_per_collision": {"rev-vdW-DF2": [-3.5, -4.2, -4.7], "r²SCAN+rVV10": [-3.4, -4.2, -4.7], "optB88-vdW": [-5.6, -5.9, -6.2], "RPBE": [-29.2, -25.4, -22.8], "range": [25.8, 21.2, 18.1], "range_without_RPBE": [2.2, 1.7, 1.5]}}}, "in_rev-vdW-DF2": {"apart": {"cyclo[C(CH2CH3)(SiCl3)CHCHCHCH]*": "C to 1 Ru (×4)", "cyclo[C(CH2CH3)(SiCl2)CHCHCHCH]*": "Si to 1 Ru and 1 Si; Cl to 1 Ru; C to 1 Ru (×4)", "Cl*": "Cl to 2 Ru"}, "along_the_path": {"before": {"eV_against_the_top_on_the_structures_mesh": -0.29, "parting_Si9–Cl10_Å": 2.09, "bonded": "Cl to 1 Ru (×2); C to 1 Ru (×4)"}, "top": {"eV_against_the_top_on_the_structures_mesh": 0.0, "parting_Si9–Cl10_Å": 2.15, "bonded": "Si to 1 Ru; Cl to 1 Ru (×2); C to 1 Ru (×4)"}, "after": {"eV_against_the_top_on_the_structures_mesh": -1.61, "parting_Si9–Cl10_Å": 4.38, "bonded": "Si to 1 Ru and 1 Si; Cl to 1 Ru and 1 Si; Cl to 1 Ru; C to 1 Ru (×4)"}}, "at_the_top": {"bonds_to_the_slab_Å": {"Si9–Ru(s)": [2.99], "Cl10–Ru(s)": [2.57], "Cl11–Ru(s)": [2.46], "C13–Ru(s)": [2.32], "C15–Ru(s)": [2.24], "C17–Ru(s)": [2.24], "C19–Ru(s)": [2.27]}, "own_bonds_Å": {"C1–C5": 1.53, "C5–C8": 1.59, "C8–Si9": 1.94, "Si9–Cl10": 2.15, "Si9–Cl11": 2.17, "Si9–Cl12": 2.13, "C8–C13": 1.55, "C13–C15": 1.43, "C15–C17": 1.5, "C8–C19": 1.53, "C17–C19": 1.43}, "bader_charge_e": -0.47, "bader_charges_e": {"C1": 0.03, "C5": 0.04, "C8": -0.61, "Si9": 2.4, "Cl10": -0.67, "Cl11": -0.65, "Cl12": -0.71, "C13": -0.13, "C15": -0.14, "C17": -0.14, "C19": -0.12}, "work_function_eV": {"clean": 5.13, "with_it": 4.59}, "d_band_centre_of_the_bonded_atoms_when_clean_eV": -1.32, "largest_move_of_a_slab_atom_Å": 0.26, "wavenumbers_cm-1": "79i 57 64 77 100 117 126 156 162 168 192 205 220 250 269 285 322 373 394 419 448 459 463 566 611 728 745 781 806 835 844 872 919 922 963 983 1004 1036 1056 1083 1109 1213 1261 1275 1289 1310 1345 1371 1430 1445 1452 2943 2956 2989 3021 3028 3066 3073 3085 3092", "structure_Å": "C1 0.00 0.00 5.10; H2 0.18 0.03 6.18; H3 -0.96 0.50 4.92; H4 -0.10 -1.06 4.81; C5 1.17 0.67 4.37; H6 1.45 1.61 4.87; H7 2.05 0.01 4.43; C8 0.95 0.96 2.83; Si9 -0.26 2.48 2.73; Cl10 -2.33 1.95 2.45; Cl11 0.94 4.24 2.33; Cl12 -0.65 3.22 4.68; C13 2.38 1.16 2.28; H14 2.99 1.95 2.71; C15 2.91 -0.15 2.06; H16 3.89 -0.47 2.41; C17 1.76 -1.12 2.03; H18 1.89 -2.15 2.35; C19 0.55 -0.38 2.21; H20 -0.35 -0.88 2.59; Ru(s) -1.57 2.42 0.04; Ru(s) 0.75 4.26 -0.12; Ru(s) 3.02 0.85 0.07; Ru(s) 0.79 -0.91 0.02"}}, "notes": ["cyclo[C(CH2CH3)(SiCl3)CHCHCHCH]* is taken as it lands from the gas, with no full bond from its Si to the slab. A form with one may be much lower, and may be the one in which it lands on another face.", "Whatever has over nine atoms other than H is in a wider cell than the rest. Each energy is taken against its own cell's clean slab.", "In RPBE the reactant lies above the free molecule at this structure, so that method's rates here mean little."], "run_times": ["a search for a fragment's poses with the learned potential PET-MAD (132 atoms): 884 s on 16 vCPUs (AMD EPYC).", "a search for a step's saddles with the learned potential PET-MAD (132 atoms): 3,647 s on 16 vCPUs (Intel Xeon).", "rev-vdW-DF2 search for a saddle and its ends in our DFT code, with the learned potential PET-MAD choosing the steps, 2 runs (132 atoms): 968 to 3,375 s each on 16 vCPUs (AMD EPYC, Intel Xeon).", "rev-vdW-DF2 relaxation of a slab in our DFT code (112 atoms): 51 s on 16 vCPUs (AMD EPYC).", "rev-vdW-DF2 single point on a slab in our DFT code, with a search for lower electronic states, 3 runs (112 to 132 atoms): 32 to 490 s each on 16 vCPUs (AMD EPYC, Intel Xeon).", "r²SCAN+rVV10 single point on a slab in our DFT code, with a search for lower electronic states, 2 runs (112 to 132 atoms): 232 to 248 s each on 16 vCPUs (AMD EPYC).", "optB88-vdW single point on a slab in our DFT code, with a search for lower electronic states, 2 runs (112 to 132 atoms): 64 to 290 s each on 16 vCPUs (AMD EPYC, Intel Xeon).", "RPBE single point on a slab in our DFT code, with a search for lower electronic states, 2 runs (112 to 132 atoms): 51 to 137 s each on 16 vCPUs (AMD EPYC, Intel Xeon).", "searches for saddles and their ends with a learned potential, and not DFT (132 atoms): 8 s on one shared H100.", "rev-vdW-DF2 force constants of an adsorbate by finite differences in our DFT code, 4 runs (132 atoms): 989 to 3,078 s each on 16 vCPUs (AMD EPYC, Intel Xeon)."]}